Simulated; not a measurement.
{"reaction": "GaMe2(tBu) → GaHMe2 + Me2C=CH2", "what": "β-Hydride elimination from tBu in (tert-butyl)dimethylgallium, in the gas", "ligands": {"Me": "methyl", "tBu": "tert-butyl"}, "about": "Each species is calculated as one uncharged molecule in vacuum, in its lowest form found, whatever its form in a real solid, liquid or vapour. Molecules are chosen to fill series, and some have never been made.", "series": ["β-Hydride elimination from tBu in MMe2(tBu), in the gas", "β-Hydride elimination from X in GaMe2X, in the gas", "β-Hydride elimination from tBu in Ga(tBu)Z2, in the gas"], "method": {"program": "The DFT code, in Gaussian basis sets, with all electrons and scalar relativity (X2C).", "structures": "Shapes, conformers and spins were searched with the learned potential OrbMol-v2. The lowest few of each spin were then relaxed in PBE0-D3(BJ), which also gave the harmonic vibrations. That used x2c-TZVPPall on C and H, and the energies' basis on other atoms.", "energies": "Single points on those structures, each with a search for lower electronic states, in x2c-TZVPPall (quadruple zeta from K on) with added diffuse functions, and with no counterpoise correction. Open shells are unrestricted, and so is a singlet where that lowers it. Each species has the spin that is lowest in ωB97M-V, which is the main method. ωB97M(2) is a double hybrid.", "CCSD(T)": "On restricted Hartree–Fock orbitals, in x2c-TZVPPall, plus MP2's change on going to x2c-QZVPPall with added diffuse functions. Hf to Hg instead have cc-pwCVTZ-PP and cc-pwCVQZ-PP, with core potentials. The valence is correlated, with any shells just under it, and the rest is frozen. It isn't extrapolated to a complete basis.", "thermal_terms": "An ideal gas at 1 bar, of rigid rotors with PBE0-D3(BJ)'s unscaled harmonic vibrations. The entropy of modes under about 100 cm⁻¹ is damped by Grimme's formula. Only one conformer counts, so entropies and free energies of floppy molecules are rough. All the methods share these terms, and the spin–orbit shift.", "charges_and_bond_orders": "Intrinsic charges and spin populations come from the DFT code's own form of intrinsic atomic orbitals, and bond orders are Wiberg–Mayer indices in similar orbitals.", "spin_orbit_coupling": "Only degenerate radicals' first-order lowering is counted, from their PBE0 orbitals, or for a free atom from the DFT code's built-in PBE atom."}, "check_against_measurements": "This kind of step is unchecked, as the check had no such case. On 16 measured enthalpies of reductive elimination (of H2, CH4, SiH4 or a halogen, mostly from groups 13 and 14), ωB97M-V is off by a mean of 11 kJ/mol (3.7%), and passes the marks that were set beforehand.", "check_of_the_search": "Of 139 random reactions that were searched again, with 2.5 times the effort and other random starts, 0 of 263 species and 2 of 32 saddles came out over 4 kJ/mol lower. The largest fall in a barrier was 41 kJ/mol (13%). The reaction enthalpies moved by a mean of 0.1 kJ/mol (0.04%). That leaves out 1 whose repeat hadn't ended.", "products_less_reactants": {"enthalpy_at_298_K_kJ_per_mol": {"ωB97M-V": 81.8, "PBE0-D3(BJ)": 90.2, "r²SCAN-D4": 82.7, "ωB97M(2)": 85.1, "CCSD(T)": 85.6}, "agreement": "The 5 values agree on its sign. They span 8 kJ/mol, or 10% of ωB97M-V's.", "its_parts_kJ_per_mol": {"ωB97M-V electronic energy": 96.8, "spin–orbit shift": 0.0, "PBE0-D3(BJ) zero-point energy": -15.5, "heating to 298 K": 0.4}, "PBE0-D3(BJ)_entropy_at_298_K_J_per_mol_K": 152, "ωB97M-V_Gibbs_energy_at_1_bar_kJ_per_mol": {"298 K": 36, "500 K": 4, "700 K": -28}, "D3(BJ)_dispersion's_part_of_PBE0's_value_kJ_per_mol": 14.9}, "barrier": {"path": "One step, in the reactant's spin, in which a hydrogen moves from the ligand's β carbon to the centre, through a four-membered ring. No other mechanism was searched, and one may be faster.", "search": "It's the lowest found in 16 tries with the learned potential OrbMol-v2, refined in PBE0-D3(BJ). It was followed downhill to both sides in PBE0-D3(BJ) too.", "check_against_measurements": "A check on 9 measured activation energies (of β-hydride elimination from alkyls of B, Al and Ga, and of the decay of SiH4, Si2H6 and GeH4) missed its marks, as only 5 gave a saddle in PBE0. With ωB97M-V added for such saddles, 9 of the same cases give one, and ωB97M-V is off by a mean of 10 kJ/mol (6.3%), and most on Si2H6, whose saddle lies under its products. Its changes between like molecules are 83% off, and too few are clear for a verdict.", "from_the_separate_reactants_to_the_saddle_without_tunnelling": {"enthalpy_at_298_K_kJ_per_mol": {"ωB97M-V": 149.9, "PBE0-D3(BJ)": 141.9, "r²SCAN-D4": 130.2, "ωB97M(2)": 150.7, "CCSD(T)": 148.1}, "agreement": "The 5 values agree on its sign. They span 20 kJ/mol, or 14% of ωB97M-V's.", "its_parts_kJ_per_mol": {"ωB97M-V electronic energy": 160.9, "spin–orbit shift": 0.0, "PBE0-D3(BJ) zero-point energy": -8.3, "heating to 298 K": -2.7}, "PBE0-D3(BJ)_entropy_at_298_K_J_per_mol_K": -32, "ωB97M-V_Gibbs_energy_at_1_bar_kJ_per_mol": {"298 K": 159, "500 K": 164, "700 K": 168}, "D3(BJ)_dispersion's_part_of_PBE0's_value_kJ_per_mol": -2.1}, "saddle_in_PBE0-D3(BJ)": {"imaginary_wavenumber_cm⁻¹": 834, "breaking": [{"bond": "C–H", "length_Å": 1.638, "order": 0.33}, {"bond": "Ga–C", "length_Å": 2.176, "order": 0.48}], "forming": [{"bond": "Ga–H", "length_Å": 1.682, "order": 0.51}], "moving_hydrogen's_intrinsic_charge_e": -0.07, "centre's_intrinsic_charge_e": 0.7, "atoms_Å": "Ga 0.000 0.000 0.000; C -0.800 1.787 0.061; H -0.813 2.169 1.083; H -1.827 1.750 -0.303; H -0.244 2.488 -0.562; C -0.652 -1.756 0.576; H -1.684 -1.896 0.255; H -0.050 -2.557 0.146; H -0.616 -1.843 1.663; C 2.438 -0.959 1.575; C 2.067 0.179 0.658; C 2.139 -0.021 -0.739; C 2.337 1.557 1.209; H 3.507 -0.926 1.819; H 2.230 -1.931 1.126; H 1.894 -0.915 2.521; H 2.373 0.816 -1.388; H 2.444 -0.987 -1.126; H 0.707 -0.190 -1.515; H 1.785 1.743 2.133; H 3.403 1.677 1.443; H 2.063 2.342 0.502"}}, "rates": {"method": "Transition-state theory for this one path, with no tunnelling or recrossing. It's capped where the step or its reverse would outrun the collisions of hard spheres 5 Å across. It's the forward rate alone, in the high-pressure limit, so a small molecule at a reactor's pressure can be far slower, and a surface far faster. The rates aren't checked against measurements, and an error of 10 kJ/mol changes one 8-fold at 300 °C. The methods share their entropies, whose error can be tenfold too, and isn't in the spread.", "200 °C": {"log10_of_the_rate_per_s": {"ωB97M-V": -5.0, "PBE0-D3(BJ)": -4.1, "r²SCAN-D4": -2.9, "ωB97M(2)": -5.1, "CCSD(T)": -4.8}, "spread_across_methods_in_powers_of_ten": 2.3, "in_ωB97M-V": {"set_by": "the saddle", "ΔH_kJ_per_mol": 149, "log10_of_the_prefactor_of_exp(−ΔH/RT)_per_s": 11.4}}, "300 °C": {"log10_of_the_rate_per_s": {"ωB97M-V": -2.0, "PBE0-D3(BJ)": -1.3, "r²SCAN-D4": -0.2, "ωB97M(2)": -2.1, "CCSD(T)": -1.8}, "spread_across_methods_in_powers_of_ten": 1.9, "in_ωB97M-V": {"set_by": "the saddle", "ΔH_kJ_per_mol": 148, "log10_of_the_prefactor_of_exp(−ΔH/RT)_per_s": 11.5}}, "400 °C": {"log10_of_the_rate_per_s": {"ωB97M-V": 0.2, "PBE0-D3(BJ)": 0.8, "r²SCAN-D4": 1.7, "ωB97M(2)": 0.1, "CCSD(T)": 0.3}, "spread_across_methods_in_powers_of_ten": 1.6, "in_ωB97M-V": {"set_by": "the saddle", "ΔH_kJ_per_mol": 148, "log10_of_the_prefactor_of_exp(−ΔH/RT)_per_s": 11.6}}}, "species": [{"species": "GaMe2(tBu)", "name": "(tert-butyl)dimethylgallium", "formula": "C6H15Ga", "spin": "singlet", "starts_relaxed": {"by the learned potential": 24, "by DFT, until clearly higher": 1}, "in_PBE0-D3(BJ)": {"bonds_to_the_centre": [{"ligand": "Me", "count": 2, "distances_Å": {"Ga–C": 1.968}, "bond_order": 0.88, "relaxed_force_constant_N_per_m": 222, "ligand's_intrinsic_charge_e": -0.31}, {"ligand": "tBu", "count": 1, "distances_Å": {"Ga–C": 1.995}, "bond_order": 0.79, "relaxed_force_constant_N_per_m": 203, "ligand's_intrinsic_charge_e": -0.28}], "angles_degrees": {"C–Ga–C": [119, 120, 122]}, "centre's_charge_e": {"intrinsic": 0.89, "Bader": 1.3}, "dipole_moment_D": 0.15, "highest_filled_level_eV": -6.54, "orbital_gap_eV": 5.94, "zero_point_energy_kJ_per_mol": 502.2, "entropy_at_298_K_J_per_mol_K": 460, "strongest_harmonic_infrared_bands_[cm⁻¹,km/mol]": [[691, 47], [770, 85], [2997, 179], [3065, 47], [3097, 47]], "atoms_Å": "Ga 0.000 0.000 0.000; C -1.093 1.392 -0.860; H -2.034 1.549 -0.329; H -1.346 1.075 -1.876; H -0.568 2.346 -0.936; C -0.880 -1.549 0.831; H -1.708 -1.907 0.215; H -0.194 -2.376 1.015; H -1.306 -1.246 1.792; C 2.682 -1.051 0.488; C 1.982 0.223 0.040; C 2.476 0.626 -1.345; C 2.290 1.348 1.026; H 3.770 -0.902 0.530; H 2.497 -1.884 -0.197; H 2.359 -1.368 1.483; H 3.558 0.818 -1.326; H 2.303 -0.158 -2.088; H 1.991 1.537 -1.704; H 1.976 1.103 2.046; H 3.371 1.538 1.063; H 1.807 2.288 0.743"}}, {"species": "GaHMe2", "name": "hydridodimethylgallium", "formula": "C2H7Ga", "spin": "singlet", "starts_relaxed": {"by the learned potential": 16, "by DFT, until clearly higher": 1}, "in_PBE0-D3(BJ)": {"bonds_to_the_centre": [{"ligand": "H", "count": 1, "distances_Å": {"Ga–H": 1.565}, "bond_order": 0.92, "relaxed_force_constant_N_per_m": 216, "ligand's_intrinsic_charge_e": -0.18}, {"ligand": "Me", "count": 2, "distances_Å": {"Ga–C": 1.959}, "bond_order": 0.9, "relaxed_force_constant_N_per_m": 232, "ligand's_intrinsic_charge_e": -0.31}], "angles_degrees": {"C–Ga–C": [121], "C–Ga–H": [119, 121]}, "centre's_charge_e": {"intrinsic": 0.8, "Bader": 1.27}, "dipole_moment_D": 0.6, "highest_filled_level_eV": -7.66, "orbital_gap_eV": 6.71, "zero_point_energy_kJ_per_mol": 203.4, "entropy_at_298_K_J_per_mol_K": 322, "strongest_harmonic_infrared_bands_[cm⁻¹,km/mol]": [[562, 59], [742, 66], [774, 87], [785, 68], [1936, 252]], "atoms_Å": "Ga 0.000 0.000 0.000; H -0.728 -0.701 -1.194; C -0.980 1.199 1.199; H -0.917 0.829 2.226; H -0.518 2.190 1.194; H -2.031 1.305 0.932; C 1.911 -0.339 0.271; H 2.302 0.150 1.163; H 2.475 0.019 -0.595; H 2.100 -1.412 0.346"}}, {"species": "Me2C=CH2", "name": "isobutene", "formula": "C4H8", "smiles": "C=C(C)C", "spin": "singlet"}], "run_times": ["search over shapes, conformers and spins, with the learned potential OrbMol-v2, 3 runs (10 to 22 atoms): 18 to 61 s each on 4 vCPUs (AMD EPYC, Intel Xeon).", "PBE0-D3(BJ) relaxations and vibrations, in the DFT code (22 atoms): 199 s on 8 vCPUs (AMD EPYC).", "single points in four functionals, with PBE0's charges and bond orders, in the DFT code, 2 runs (22 atoms): 121 to 135 s each on 8 vCPUs (AMD EPYC).", "PBE0-D3(BJ) relaxations and vibrations, in the DFT code, 2 runs (10 to 12 atoms): 16 to 68 s each on 4 vCPUs (AMD EPYC).", "single points in four functionals, with PBE0's charges and bond orders, in the DFT code, 2 runs (10 to 12 atoms): 46 to 53 s each on 4 vCPUs (AMD EPYC).", "CCSD(T) in a triple-zeta basis, and MP2 in a quadruple-zeta one, in the DFT code, 2 runs (22 atoms): 235 to 264 s each on 32 vCPUs (AMD EPYC).", "CCSD(T) in a triple-zeta basis, and MP2 in a quadruple-zeta one, in the DFT code, 2 runs (10 to 12 atoms): 16 to 27 s each on 8 vCPUs (AMD EPYC).", "search for the saddle point, with the learned potential OrbMol-v2 (22 atoms): 448 s on 4 vCPUs (AMD EPYC).", "PBE0-D3(BJ) saddle search and vibrations, in the DFT code (22 atoms): 363 s on 8 vCPUs (AMD EPYC)."]}